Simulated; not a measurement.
{"fragment": "HN(CH3)2", "formula": "C2H7N", "face": "tetragonal MoSi₂(112)", "about": "Part of a network of reactions for the thermal atomic layer deposition of MoSi2 on itself. The slab was cut from the crystal at rev-vdW-DF2's lattice (a = 3.215, c = 7.867 Å), and is 8.3 Å thick, with its lowest 57% of atoms held and Si outermost. In rev-vdW-DF2 it had the lowest surface energy of 19 endings of 9 low-index faces that aren't polar, each in its smallest cell, at chemical potentials midway between those of the film's equilibria with its two neighbouring solids. In rev-vdW-DF2's tests of this slab with Cl, CO and an adatom, a finer k-mesh than the energies' moved an energy of adsorption by up to 0.02 eV (1.8%), a wider cell (where the site was the same) by 0.03 eV (2.3%), and more held layers by 0.09 eV (7.4%), where the percentages are of those energies' mean size. Its outer atoms shift off their symmetric places, in patterns that lie within 0.02 eV a cell of one another. The film is taken to be this form of the crystal, though it may grow in another, or be amorphous.", "method": "Plane-wave PAW DFT. rev-vdW-DF2 made the structures and vibrations, from starts that learned potentials proposed, and r²SCAN+rVV10, optB88-vdW and RPBE are single points on those structures. optB88-vdW is close kin to rev-vdW-DF2, so their agreement shows little, and RPBE has no dispersion, so it binds large fragments too weakly. A star marks what is adsorbed. Each fragment is alone in its cell on a clean face, where a film that grows is crowded and rough. Energies are electronic, with no zero-point energy unless they say so. The slab is Mo24Si60, with its lowest 48 atoms held, in a cell of 1.24 nm² by 25 Å, with a dipole correction. Its k-mesh is 2×2 shifted for structures and 3×3 for energies, which are extrapolated from a Gaussian smearing of 0.2 eV. Each energy had a search for lower electronic states. rev-vdW-DF2's also tested for a magnet, and the other methods have spin only where it found one. Free molecules and solids were relaxed in rev-vdW-DF2 too, in cells and meshes of their own, and each method has one cutoff for them and the slab. Atoms count as bonded within 1.22 times the sum of their covalent radii plus 0.1 Å, and hollows of different stacking aren't told apart. Wavenumbers are with the slab held still, so by the reduced mass the stretch of a bond to one of its atoms is too low, by up to about half where that atom is much the lighter.", "search": "The learned potential PET-MAD relaxed 112 starts, which were made by docking it at random sites. It then tried 64 changes to the lowest. Another learned potential relaxed 144 more starts. DFT relaxed 5 of the proposed structures.", "known_errors": ["Against 9 binding energies of H, O and small molecules on Ru, Rh and Ir, derived from measurements, the mean absolute error was 0.33 eV (29% of the mean size) in rev-vdW-DF2, 0.49 (43%) in r²SCAN+rVV10, 0.33 (29%) in optB88-vdW and 0.29 (25%) in RPBE. In rev-vdW-DF2, all of them were too strong. RPBE's error is mostly that of NH₃ and two alkanes, which it binds too weakly or not at all. In rev-vdW-DF2, 7 differences between them of over 0.2 eV (0.61 on average) were 25% off, and 100% had the right sign. So rev-vdW-DF2 missed our pass mark (0.2 eV and 25%, with differences under 50% off and 85% right in sign). Trends between faces are barely tested. No measured case had a halogen, a precursor or a large ligand, or was on Mo or a compound.", "A random 75 early fragments were searched again, about three times as hard and from another seed. In rev-vdW-DF2 that found a state over 0.1 eV lower (3% of a mean formation energy) in 6 of them, by at most 0.8 eV. The larger ones among them had had about 50 to 65 starts on PET-MAD, where later ones have 112."], "adsorption_energy_eV": {"reaction": "HN(CH3)2(g) → HN(CH3)2*", "rev-vdW-DF2": -1.41, "r²SCAN+rVV10": -1.57, "optB88-vdW": -1.43, "RPBE": -0.68, "range": "0.89 eV, 70% of their mean size (0.16 eV without RPBE)", "signs": "agree"}, "formation_energy_eV": {"reaction": "2 CH4(g) + NH3(g) → HN(CH3)2* + 2 H2(g)", "rev-vdW-DF2": 0.48, "r²SCAN+rVV10": 0.54, "optB88-vdW": 0.45, "RPBE": 1.51, "range": "1.06 eV, 142% of their mean size (0.09 eV without RPBE)", "signs": "agree"}, "desorption": {"about": "Whole, by detailed balance with an ideal gas, assuming that every collision sticks with no barrier, on 15 sites a nm². It may react sooner. The adsorbate's atoms vibrate harmonically on a rigid slab, with imaginary modes and those under 50 cm⁻¹ raised to that, which understates the entropy of what is loosely bound.", "°C": [200, 300, 400], "rev-vdW-DF2_zero_point_change_on_adsorbing_eV": 0.08, "free_energy_of_adsorption_at_10_Pa_eV": {"rev-vdW-DF2": [-0.1, 0.15, 0.4], "r²SCAN+rVV10": [-0.26, -0.01, 0.24], "optB88-vdW": [-0.12, 0.14, 0.39], "RPBE": [0.63, 0.88, 1.13]}, "log10_rate_constant_per_s": {"rev-vdW-DF2": [3.0, 5.3, 7.0], "r²SCAN+rVV10": [1.3, 4.0, 5.8], "optB88-vdW": [2.9, 5.2, 6.9], "RPBE": [10.8, 11.8, 12.5], "range": [9.5, 7.8, 6.7], "range_without_RPBE": [1.7, 1.3, 1.2]}}, "in_rev-vdW-DF2": {"bonded": "N to 1 Si", "bonds_to_the_slab_Å": {"N5–Si(s)": [2.01]}, "own_bonds_Å": {"C1–N5": 1.49, "N5–C7": 1.49}, "bader_charge_e": -0.01, "bader_charges_e": {"C1": 0.28, "N5": -1.16, "C7": 0.28}, "work_function_eV": {"clean": 4.58, "with_it": 3.49}, "largest_move_of_a_slab_atom_Å": 0.04, "wavenumbers_cm-1": "40 69 81 194 211 233 241 402 430 863 994 995 1027 1091 1192 1225 1377 1384 1410 1426 1436 1445 1446 2942 2945 3020 3021 3031 3038 3307", "poses_and_their_eV_above_it_on_the_structures_mesh": [["N to 1 Si", 0.0], ["N to 1 Si", 0.03]], "structure_Å": "C1 0.00 0.00 2.56; H2 0.74 0.75 2.25; H3 -0.98 0.28 2.15; H4 -0.05 -0.05 3.66; N5 0.41 -1.32 2.01; H6 -0.32 -2.01 2.20; C7 1.69 -1.78 2.61; H8 1.92 -2.79 2.26; H9 1.62 -1.76 3.71; H10 2.49 -1.10 2.28; Si(s) 0.54 -1.29 0.01"}, "run_times": ["a search for a fragment's poses with the learned potential PET-MAD (94 atoms): 674 s on 16 vCPUs (AMD EPYC).", "relaxations with a learned potential, and not DFT (94 atoms): 23 s on one shared H100.", "rev-vdW-DF2 relaxation of a slab, 6 runs (84 to 94 atoms): 23 to 371 s each on 16 vCPUs (AMD EPYC, Intel Xeon).", "rev-vdW-DF2 single point on a slab, with a search for lower electronic states, 3 runs (84 to 94 atoms): 16 to 289 s each on 16 vCPUs (AMD EPYC).", "r²SCAN+rVV10 single point on a slab, with a search for lower electronic states, 2 runs (84 to 94 atoms): 92 to 158 s each on 16 vCPUs (AMD EPYC).", "optB88-vdW single point on a slab, with a search for lower electronic states, 2 runs (84 to 94 atoms): 29 to 68 s each on 16 vCPUs (AMD EPYC).", "RPBE single point on a slab, with a search for lower electronic states, 2 runs (84 to 94 atoms): 41 to 48 s each on 16 vCPUs (AMD EPYC).", "rev-vdW-DF2 force constants of an adsorbate by finite differences in the DFT code, 2 runs (94 atoms): 485 to 555 s each on 16 vCPUs (AMD EPYC)."]}